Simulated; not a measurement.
{"material": "amorphous SiO₂/largely crystalline HfO₂ with an oxide layer of 75% Be and 25% Ge", "family": "dipole layers between amorphous silica and largely crystalline hafnia", "design": {"dopant": "Be", "codopant": "Ge", "share": 25}, "added_cations_1e14_per_cm2": {"Be": 5.44, "Ge": 1.81}, "method": "Learned potentials made this structure. NEP89 quenched the two films, and PET-MAD relaxed them, and then, with every mass set to 25 u, melted the middle of the stack at 5000 K, held it at 3200 K for 4.5 ps, cooled it to 1400 K in 9 ps and then to 100 K, and relaxed it. r²SCAN at 500 eV (PAW, Γ point, dipole correction) then relaxed it for up to 12 steps, towards 0.12 eV/Å. Atoms tagged 0 stayed where the potentials put them, and those tagged 2 moved as one body. The undoped stacks' and crystalline oxides' values were calculated beforehand in the DFT code, with the same PAW files. A threshold shift is the vacuum step of a blank, which is the same stack with a layer of HfO₂, less this stack's.", "check_against_measurements": "This method missed its check: for six elements, differences between mean shifts were 0.32 V off, where 0.25 was allowed and predicting no change gives 0.44. That supports a large change's direction, and not its size. The other quantities are unchecked. No measured shift was compared for Be. No measured shift was compared for Ge.", "limits": "There is no silicon channel, gate metal or fixed charge, and the layer was put at the interface by hand. The potentials have no explicit long-range electrostatics. PET-MAD's energies favour large dipoles more than r²SCAN's do, so it probably exaggerates differences between layers. The slab's free faces can set its gap. The melt's height is fixed by an assumed volume for each oxide, which the added thickness mostly repeats.", "note": "This is one small glass. Its step scatters from glass to glass by 0.6 to 1.2 V, depending on the layer, so only the mean of many is a prediction. A state's shares are as the DFT code divides it among the atoms, and another division would give other shares.", "zero_of_the_shifts": "The blank only adds HfO₂ to HfO₂, which should shift nothing, yet its vacuum step lies 0.26 ± 0.05 V from that of the stack with no layer, for an unknown cause. So the zero of these shifts is unsure by about that much, and those from the blank were mostly more negative than the measured ones.", "threshold_shift_of_all_cells_V": {"mean": 0.095, "standard_error": 0.079, "cells": 124, "mean_from_the_stack_with_no_layer": 0.355}, "r2SCAN": {"vacuum_step_hafnia_less_silica_eV": -0.551, "slab_gap_eV": 3.67, "highest_filled_state_shares": {"Si": 0.0, "O": 0.93, "Hf": 0.07, "Be": 0.0, "Ge": 0.0}, "lowest_empty_state_shares": {"Si": 0.07, "O": 0.58, "Hf": 0.13, "Be": 0.05, "Ge": 0.17}, "threshold_shift_V": -0.3, "largest_force_left_eV_per_angstrom": 0.093, "dopants": {"Be": {"effective_coordination_number": 3.03, "oxygen_bond_angstrom": 1.576, "share_of_its_oxygens_on_Si": 0.53, "share_of_its_oxygens_on_Hf": 0.4}, "Ge": {"effective_coordination_number": 3.91, "oxygen_bond_angstrom": 1.759, "share_of_its_oxygens_on_Si": 0.38, "share_of_its_oxygens_on_Hf": 0.38}}, "Si_O_Si_bridges": 40, "oxygens_on_one_Si": 16, "O_O_bonds": 0}, "structure_from_the_learned_potentials": {"cell_angstrom": [10.5, 10.5, 28.0], "elements": "Si O Si O O O O O O Si O O O O Si Si O Si O Si O O O O Si O Si Si O O Si O O Si Si Si O O O Si O Si O O O Si Si Si Si O O O O O O O O O O O Si Si O O Si O O Si O O O O O O O Hf Hf O O Hf O O O Hf O O Hf O Hf O O Hf O Hf O O Hf Hf O O Hf O O Hf O O O O Hf Hf Hf O O O O O Hf O Hf O O O O O O O O Hf Hf O O O Hf Hf Hf O O O O O O Hf Hf O Be O Be Ge O Be O O Be O O Be O Be O O Ge O", "tags": "000101000011010100011110011110011111011001010010000110010001110111100011112121111121212121212111112212112121222211122122222112111221221212221222111111111111111111", "positions_angstrom": [[9.522, 5.212, 6.414], [1.116, 10.161, 7.624], [8.882, 2.516, 6.407], [2.504, 9.545, 11.648], [2.77, 6.05, 5.581], [8.056, 6.762, 11.541], [8.828, 3.955, 5.63], [6.67, 3.954, 8.98], [2.35, 8.626, 5.699], [1.227, 9.735, 6.035], [0.362, 3.104, 11.782], [10.269, 6.73, 10.153], [7.623, 1.512, 6.14], [4.166, 8.198, 10.155], [9.323, 7.994, 6.354], [3.381, 4.41, 9.146], [2.025, 3.406, 5.319], [4.542, 7.228, 8.865], [2.175, 1.933, 7.37], [3.213, 0.357, 10.995], [8.39, 1.151, 10.506], [0.821, 1.741, 9.613], [2.68, 1.813, 11.511], [5.944, 7.46, 8.046], [6.15, 8.318, 6.666], [4.778, 0.174, 11.494], [7.735, 7.784, 12.782], [10.417, 8.116, 9.349], [2.962, 0.347, 9.389], [8.635, 5.38, 7.782], [1.447, 2.0, 5.912], [10.296, 9.836, 14.795], [6.14, 2.338, 10.969], [9.17, 10.34, 13.782], [9.337, 5.86, 11.095], [1.494, 2.714, 10.752], [1.71, 0.561, 5.192], [4.249, 3.082, 9.404], [8.629, 9.145, 12.814], [3.375, 7.465, 6.15], [9.518, 6.581, 5.571], [9.742, 2.632, 12.859], [7.717, 8.217, 6.246], [4.28, 5.73, 9.476], [3.365, 7.484, 7.775], [2.111, 4.739, 6.295], [2.575, 8.203, 10.727], [8.258, 4.146, 8.757], [6.875, 0.624, 7.306], [3.033, 4.495, 7.591], [9.944, 7.774, 7.86], [2.552, 4.52, 12.941], [10.272, 5.66, 12.505], [5.924, 9.937, 6.758], [8.842, 2.826, 8.005], [9.563, 9.327, 9.961], [4.935, 7.755, 5.694], [0.576, 4.932, 6.794], [10.242, 9.147, 5.665], [1.511, 8.374, 9.541], [8.204, 10.234, 9.794], [5.786, 2.674, 9.395], [5.98, 1.523, 8.298], [6.915, 9.446, 10.362], [4.5, 6.213, 15.927], [8.885, 4.545, 10.23], [8.059, 6.916, 14.097], [1.67, 0.915, 8.522], [10.326, 1.927, 6.035], [8.086, 10.448, 8.151], [2.075, 4.09, 10.078], [2.342, 6.86, 11.553], [1.752, 4.144, 15.514], [0.279, 2.048, 16.442], [1.362, 4.628, 22.804], [3.088, 1.963, 18.694], [8.367, 6.073, 21.274], [1.308, 1.226, 19.204], [8.066, 2.603, 17.84], [10.0, 9.117, 18.984], [1.964, 1.796, 14.62], [1.54, 5.967, 19.104], [6.61, 2.237, 20.798], [1.409, 4.929, 17.417], [1.355, 2.184, 22.741], [5.72, 1.32, 16.335], [3.111, 3.48, 22.38], [1.379, 8.579, 18.734], [6.612, 3.487, 22.384], [4.935, 1.139, 19.061], [4.865, 9.879, 22.8], [1.197, 0.219, 15.898], [10.109, 7.48, 20.783], [2.99, 7.407, 18.735], [8.553, 0.502, 19.175], [10.377, 10.383, 17.467], [10.022, 1.824, 18.311], [4.413, 9.957, 16.666], [6.615, 10.207, 20.987], [8.368, 9.885, 22.798], [6.764, 1.004, 18.225], [3.115, 4.951, 20.988], [4.846, 6.433, 19.23], [6.475, 7.518, 18.458], [10.111, 10.206, 20.977], [10.361, 3.868, 18.288], [3.11, 2.23, 20.792], [2.65, 9.19, 15.66], [4.865, 0.822, 21.278], [10.115, 8.734, 22.366], [1.363, 0.818, 21.266], [10.104, 2.234, 20.787], [2.858, 3.681, 17.955], [1.525, 6.966, 14.257], [7.728, 5.812, 18.832], [8.363, 2.192, 22.75], [4.865, 6.07, 21.277], [10.093, 5.669, 16.452], [3.116, 8.732, 22.37], [6.625, 7.485, 20.792], [3.118, 7.478, 20.788], [3.117, 10.203, 20.98], [4.859, 4.631, 22.808], [5.272, 1.887, 13.564], [3.077, 6.405, 16.819], [1.364, 7.437, 22.736], [4.332, 8.733, 18.147], [9.228, 5.388, 14.696], [8.556, 4.594, 17.584], [8.374, 7.441, 22.749], [6.614, 4.958, 20.995], [2.988, 0.797, 17.049], [8.363, 0.826, 21.272], [1.364, 6.065, 21.27], [3.22, 3.437, 14.427], [4.858, 2.188, 22.754], [10.095, 3.453, 14.239], [4.87, 7.438, 22.747], [8.364, 4.635, 22.805], [10.114, 4.952, 20.984], [4.247, 7.35, 14.679], [6.62, 8.735, 22.376], [10.11, 3.481, 22.376], [1.366, 9.879, 22.791], [5.361, 1.54, 12.048], [7.858, 4.581, 15.727], [5.789, 9.312, 11.315], [6.159, 0.862, 14.696], [6.126, 8.314, 12.673], [5.248, 8.389, 14.012], [9.903, 1.031, 12.972], [5.817, 6.738, 16.692], [7.716, 2.209, 11.303], [5.309, 9.762, 14.749], [6.461, 9.688, 17.571], [2.653, 7.811, 14.929], [8.253, 3.027, 12.449], [0.786, 2.867, 15.212], [4.484, 4.721, 15.303], [8.435, 8.178, 18.47], [1.586, 5.981, 12.848], [7.846, 0.551, 14.486]]}, "structure_after_r2SCAN": {"cell_angstrom": [10.5, 10.5, 28.0], "elements": "Si O Si O O O O O O Si O O O O Si Si O Si O Si O O O O Si O Si Si O O Si O O Si Si Si O O O Si O Si O O O Si Si Si Si O O O O O O O O O O O Si Si O O Si O O Si O O O O O O O Hf Hf O O Hf O O O Hf O O Hf O Hf O O Hf O Hf O O Hf Hf O O Hf O O Hf O O O O Hf Hf Hf O O O O O Hf O Hf O O O O O O O O Hf Hf O O O Hf Hf Hf O O O O O O Hf Hf O Be O Be Ge O Be O O Be O O Be O Be O O Ge O", "tags": "000101000011010100011110011110011111011001010010000110010001110111100011112121111121212121212111112212112121222211122122222112111221221212221222111111111111111111", "positions_angstrom": [[9.522, 5.212, 6.414], [1.116, 10.161, 7.624], [8.882, 2.516, 6.407], [2.466, 9.518, 11.644], [2.77, 6.05, 5.581], [7.942, 6.657, 11.487], [8.828, 3.955, 5.63], [6.67, 3.954, 8.98], [2.35, 8.626, 5.699], [1.227, 9.735, 6.035], [0.31, 2.998, 11.774], [10.197, 6.744, 10.174], [7.623, 1.512, 6.14], [4.141, 8.182, 10.162], [9.323, 7.994, 6.354], [3.362, 4.408, 9.15], [2.025, 3.406, 5.319], [4.542, 7.228, 8.865], [2.175, 1.933, 7.37], [3.184, 0.321, 10.988], [8.311, 1.157, 10.481], [0.812, 1.727, 9.604], [2.673, 1.791, 11.504], [5.944, 7.46, 8.046], [6.15, 8.318, 6.666], [4.751, 0.127, 11.455], [7.594, 7.653, 12.743], [10.384, 8.118, 9.363], [2.952, 0.331, 9.381], [8.635, 5.38, 7.782], [1.447, 2.0, 5.912], [10.164, 9.696, 14.696], [6.076, 2.327, 10.97], [9.029, 10.208, 13.707], [9.278, 5.828, 11.083], [1.475, 2.694, 10.756], [1.71, 0.561, 5.192], [4.237, 3.084, 9.382], [8.501, 9.004, 12.749], [3.375, 7.465, 6.15], [9.518, 6.581, 5.571], [9.668, 2.518, 12.819], [7.717, 8.217, 6.246], [4.268, 5.729, 9.472], [3.365, 7.484, 7.775], [2.111, 4.739, 6.295], [2.54, 8.164, 10.741], [8.258, 4.146, 8.757], [6.875, 0.624, 7.306], [3.033, 4.495, 7.591], [9.944, 7.774, 7.86], [2.44, 4.42, 12.866], [10.19, 5.575, 12.471], [5.924, 9.937, 6.758], [8.842, 2.826, 8.005], [9.545, 9.343, 9.964], [4.935, 7.755, 5.694], [0.576, 4.932, 6.794], [10.242, 9.147, 5.665], [1.484, 8.344, 9.547], [8.167, 10.222, 9.794], [5.771, 2.678, 9.39], [5.98, 1.523, 8.298], [6.879, 9.418, 10.335], [4.357, 6.007, 15.838], [8.902, 4.502, 10.211], [7.888, 6.763, 14.046], [1.67, 0.915, 8.522], [10.326, 1.927, 6.035], [8.086, 10.448, 8.151], [2.05, 4.068, 10.069], [2.292, 6.823, 11.563], [1.644, 3.953, 15.443], [0.174, 1.852, 16.392], [1.157, 4.342, 22.708], [2.887, 1.732, 18.621], [8.162, 5.787, 21.178], [1.115, 0.967, 19.112], [7.88, 2.365, 17.754], [9.811, 8.864, 18.881], [1.839, 1.619, 14.534], [1.356, 5.721, 19.004], [6.405, 1.951, 20.702], [1.193, 4.683, 17.339], [1.15, 1.898, 22.646], [5.572, 1.135, 16.307], [2.906, 3.194, 22.285], [1.188, 8.326, 18.631], [6.407, 3.201, 22.289], [4.713, 0.862, 18.97], [4.66, 9.592, 22.705], [1.065, 0.023, 15.835], [9.904, 7.194, 20.688], [2.812, 7.157, 18.638], [8.376, 0.246, 19.083], [10.205, 10.158, 17.366], [9.84, 1.584, 18.228], [4.266, 9.756, 16.655], [6.41, 9.921, 20.892], [8.163, 9.599, 22.703], [6.58, 0.796, 18.2], [2.91, 4.665, 20.893], [4.65, 6.16, 19.131], [6.282, 7.28, 18.395], [9.906, 9.92, 20.881], [10.149, 3.636, 18.201], [2.905, 1.944, 20.697], [2.524, 8.992, 15.635], [4.66, 0.536, 21.183], [9.91, 8.448, 22.271], [1.158, 0.532, 21.17], [9.899, 1.948, 20.691], [2.636, 3.452, 17.904], [1.402, 6.828, 14.245], [7.536, 5.548, 18.751], [8.158, 1.906, 22.654], [4.66, 5.783, 21.182], [9.879, 5.435, 16.356], [2.911, 8.446, 22.275], [6.42, 7.199, 20.696], [2.914, 7.192, 20.692], [2.912, 9.917, 20.884], [4.654, 4.344, 22.713], [5.172, 1.759, 13.548], [2.923, 6.214, 16.701], [1.159, 7.151, 22.641], [4.171, 8.5, 18.113], [9.019, 5.172, 14.611], [8.346, 4.347, 17.48], [8.17, 7.155, 22.653], [6.409, 4.672, 20.899], [2.832, 0.6, 16.967], [8.158, 0.54, 21.176], [1.159, 5.778, 21.174], [3.08, 3.267, 14.325], [4.653, 1.901, 22.659], [10.006, 3.287, 14.219], [4.665, 7.152, 22.651], [8.159, 4.349, 22.71], [9.909, 4.666, 20.889], [4.126, 7.167, 14.608], [6.415, 8.449, 22.281], [9.905, 3.195, 22.281], [1.161, 9.592, 22.696], [5.3, 1.492, 12.03], [7.651, 4.342, 15.612], [5.719, 9.24, 11.257], [6.011, 0.685, 14.673], [6.0, 8.202, 12.606], [5.111, 8.226, 13.954], [9.738, 0.911, 12.888], [5.669, 6.524, 16.616], [7.64, 2.198, 11.3], [5.159, 9.594, 14.701], [6.286, 9.486, 17.524], [2.54, 7.605, 14.95], [8.204, 3.025, 12.424], [0.696, 2.668, 15.166], [4.359, 4.517, 15.212], [8.249, 7.92, 18.374], [1.498, 5.893, 12.819], [7.694, 0.396, 14.406]]}, "run_times": ["melt and quench of 2 cells with the learned potential PET-MAD, 64 runs (162 atoms): 2,275 to 5,627 s each on 4 vCPUs (AMD EPYC, Intel Xeon).", "r²SCAN relaxation, 128 runs (162 atoms): 109 to 960 s each on 16 vCPUs (AMD EPYC, Intel Xeon).", "HSE06 single point, 4 runs (162 atoms): 334 to 816 s each on 16 vCPUs (AMD EPYC, Intel Xeon)."]}